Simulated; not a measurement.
{"title": "Y dissolved in ZrN", "series": ["Guests in ZrN, on the Zr site", "Y in conducting nitrides, on a metal's site"], "method": "Plane-wave PAW DFT in our DFT code, in a neutral periodic cell of the ideal crystal, of fixed size, at 0 K, with no zero-point energy or spin–orbit coupling. The learned potential PET-OMat-S 1.0 proposed starting structures, and gives none of the values. r²SCAN relaxed them with quicker settings: a 2×2×2 k-mesh, a smearing of 0.2 eV, coarser grids, larger cores for a host's late metals, and plane waves that fade out around 390 eV. r²SCAN's energies are single points at those structures, on a 6×6×6 mesh (interpolated from a coarser one) with that cutoff at 510 eV and a search for lower electronic and magnetic states, and are extrapolated from a smearing of 0.1 eV to none. PBEsol, RPBE and optB86b-vdW gave single points on the coarse mesh, with spin only where r²SCAN has moments and with those structures stretched to each one's own lattice, and take r²SCAN's correction for the mesh.", "definitions": "A solution energy is that of putting one guest atom in the crystal, and is positive where that costs energy. The guest comes from hexagonal close-packed Y. A removed host atom goes to a reservoir at either of two limits. Each is where the host meets that pure element (hexagonal close-packed Zr; N₂ gas) or, if that comes first, where the other element's vacancies cost nothing. Each method has its own limits, which are named as in r²SCAN. These are outer bounds, which ignore antisites, the host's other compounds and any that the guest would form. A relaxation volume is by how much the defect would swell a free crystal, from the cell's pressure. The strain energy is roughly what that swelling would take off the solution energy, and hasn't been taken off. A route's highest saddle includes the making of any vacancy, and so is its activation energy in equilibrium, along its easiest direction. Routes and sites that aren't listed aren't compared, and may be lower.", "known_errors": "These solution energies haven't been checked against measurements. In compounds, activation energies were on average 51% off the measured ones, and 9 of 10 were too high. That misses our mark for the values. In tests, a final mesh 1.6 times as dense moved 9 solution energies by 0.03 eV on average (0.9% of their size, and 0.06 eV at most). Cells of twice the size moved 15 solution energies by 0.05 eV on average (1.4% of their size, and 0.19 eV at most). VASP in our DFT code's place moved 9 solution energies by 0.01 eV on average (0.3% of their size, and 0.03 eV at most).", "host": {"name": "ZrN", "structure": "rock salt", "space_group": "Fm-3m (225)", "r²SCAN lattice constants, Å": [4.586, 4.586, 4.586], "r²SCAN bulk modulus, GPa": 262, "supercell": "128 sites, at least 12.97 Å from their images", "formation energy, eV per atom": {"r²SCAN": -1.94, "PBEsol": -1.94, "RPBE": -1.54, "optB86b-vdW": -1.95}, "r²SCAN mean Bader charges, e": {"Zr": 1.98, "N": -1.98}, "r²SCAN chemical potentials, in eV from the pure elements'": {"Zr-rich (where N vacancies cost nothing)": {"Zr": -0.4, "N": -3.48}, "N-rich (where Zr vacancies cost nothing)": {"Zr": -2.62, "N": -1.26}}}, "sites": {"on the Zr site": {"solution energy, eV": {"against pure Zr": {"r²SCAN": 0.03, "PBEsol": 0.23, "RPBE": 0.14, "optB86b-vdW": 0.12}, "Zr-rich (where N vacancies cost nothing)": {"r²SCAN": -0.37, "PBEsol": -0.24, "RPBE": -0.31, "optB86b-vdW": -0.27}, "N-rich (where Zr vacancies cost nothing)": {"r²SCAN": -2.59, "PBEsol": -3.21, "RPBE": -2.28, "optB86b-vdW": -3.09}}, "agreement": "r²SCAN, PBEsol, RPBE and optB86b-vdW put its value against pure Zr from 0.03 to 0.23 eV.", "in r²SCAN": {"guest's nearest atoms' distances, Å": {"N": [2.35, 2.35, 2.35, 2.35, 2.35, 2.35]}, "guest's Bader charge, e": 1.8, "guest's Bader volume, Å³": 11.9, "guest's moment, μB": 0.0, "relaxation volume, Å³": 4.1, "those distances in the perfect crystal, Å": {"N": [2.29, 2.29, 2.29, 2.29, 2.29, 2.29]}, "guest's distance from the site, Å": 0.0, "largest move of a host atom, Å": 0.06, "strain energy of the fixed cell, eV": 0.01, "atoms around the guest (x y z from it, Å)": "N 0.00 0.00 2.35; N 2.35 0.00 0.00; N -2.35 0.00 0.00; N 0.00 0.00 -2.35; N 0.00 -2.35 0.00; N 0.00 2.35 0.00; Zr -2.30 0.00 2.30; Zr 2.30 0.00 -2.30; Zr -2.30 2.30 0.00; Zr 0.00 -2.30 2.30; Zr 0.00 2.30 -2.30; Zr 2.30 -2.30 0.00; Zr 2.30 2.30 0.00; Zr -2.30 -2.30 0.00; Zr -2.30 0.00 -2.30; Zr 2.30 0.00 2.30; Zr 0.00 -2.31 -2.30; Zr 0.00 2.31 2.30"}}}, "compared": {"Zr-rich (where N vacancies cost nothing)": {"each route's highest saddle over the guest on its lowest site, eV": {"by Zr vacancies": {"r²SCAN": 6.57, "PBEsol": 7.49, "RPBE": 6.03, "optB86b-vdW": 7.23}}}, "N-rich (where Zr vacancies cost nothing)": {"each route's highest saddle over the guest on its lowest site, or in a pair with a vacancy where that lies lower, eV": {"by Zr vacancies": {"r²SCAN": 4.39, "PBEsol": 4.55, "RPBE": 4.09, "optB86b-vdW": 4.45}}, "such a pair's depth under the lowest site, with its vacancy paid for and with no clusters, eV": {"on Zr sites": {"r²SCAN": 0.03, "PBEsol": 0.03, "RPBE": 0.03, "optB86b-vdW": 0.03}}}}, "run_times": ["r²SCAN relaxation of the perfect supercell, in our DFT code (128 atoms): 57 s on 16 vCPUs (AMD EPYC).", "r²SCAN single points at the full cutoff, on the fine mesh with a search for lower electronic states, and on the coarse mesh, in our DFT code (128 atoms): 1,172 s on 16 vCPUs (Intel Xeon).", "single points in PBEsol, RPBE, optB86b-vdW, in our DFT code (128 atoms): 121 s on 8 vCPUs (AMD EPYC).", "relaxations of a reference crystal or molecule in each functional, in our DFT code, 8 runs (2 atoms): 6 to 18 s each on 8 vCPUs (AMD EPYC).", "a search for single sites' forms with the learned potential PET-OMat-S 1.0, which only proposes structures (128 atoms): 85 s on 4 vCPUs (AMD EPYC).", "r²SCAN relaxations of one site, in our DFT code (128 atoms): 125 s on 8 vCPUs (Intel Xeon Platinum 8488C).", "r²SCAN single points at the full cutoff, on the fine mesh with a search for lower electronic states, and on the coarse mesh, in our DFT code (128 atoms): 39 s on one H100.", "single points in PBEsol, RPBE, optB86b-vdW, in our DFT code (128 atoms): 12 s on one H100."]}